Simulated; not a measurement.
{"formula": "CrMoO4F", "space_group": "P4/nmm", "property": "surface energy and band edges", "of": {"face": "(0 0 1)", "termination": "CrO4F, with 2 Mo at 0.98 Å beneath it as cut"}, "method": {"name": "r²SCAN+U (U = 1 eV on Cr and 2.7 eV on Mo) on a slab, with HSE06 for the band edges that are marked so", "program": "dft", "known_error": "Magnets with a gap are untested, and on ten faces of other crystals ionisation energies were on average 0.8 eV too low in r²SCAN and 0.4 eV off in HSE06, and up to 1.7 and 1.1 too low. No slab in those tests had a U."}, "notes": ["The slab was started in the crystal's magnetic order, and no other was tried at the face.", "The band edges are the crystal's own, and leave out the face's states in the gap.", "The moments are sizes, for each element's outermost atoms, however deep those lie. Each is within a sphere whose radius is about 0.4 of its atom's shortest bond, so a change in that bond at the face changes the value by that alone.", "The cut breaks 4.3 Cr–F (1.97 Å) bonds per nm², for the two new faces together.", "With a U, the d or f electrons at a face may have several states, and no other was sought.", "The slab is bare and stoichiometric. A learned potential (PET-OMat) chose its cut and starting positions, from which r²SCAN+U relaxed it, with its middle held. A reconstruction may have been missed.", "The remaining notes are on the crystal's structure and ground state.", "In our tests on oxides, the gap in r²SCAN with a U missed measured ones by 0.5 eV on average, and was about as often too wide as too narrow.", "r²SCAN+U can choose the wrong magnetic order, or give one to a crystal that really has none."], "values": {"surface_energy_J_per_m2": 0.41, "ionisation_energy_eV": 7.09, "electron_affinity_eV": 4.53, "ionisation_energy_hse06_eV": 8.06, "electron_affinity_hse06_eV": 4.19, "gap_at_face_eV": 1.87, "empty_surface_states_below_conduction_bottom_eV": 0.69, "tensile_surface_stress_averaged_over_directions_N_per_m": 1.1, "outer_atoms_move_out_from_slab_middle_A": {"Cr": -0.11, "O": 0.11, "F": -0.1}, "moment_within_spheres_of_topmost_atoms_μB": {"Cr": 2.32}, "their_moment_within_spheres_in_the_crystal_μB": {"Cr": 2.38}}, "structure": {"origin_choice": 2, "cell": {"a": 6.824, "c": 3.941}, "sites": [["Cr", "2c", 0.25, 0.25, 0.252], ["Mo", "2a", 0.75, 0.25, 0], ["O", "8i", 0.25, 0.5352, 0.2492], ["F", "2c", 0.25, 0.25, 0.7513]], "relaxed_in": "r²SCAN+U (U = 1 eV on Cr and 2.7 eV on Mo)", "starting_structure": "a calculated one from the Open Quantum Materials Database", "slab": {"atoms": 140, "thickness_A": 19.7, "surface_cell": {"a": 9.65, "b": 9.65, "gamma": 90.0}}}, "ground_state": {"method": "r²SCAN+U", "program": "dft", "energy_above_hull_meV_per_atom": 21, "magnetic_order": "antiferromagnetic"}, "run_times": {"this_property": ["The learned potential PET-OMat, first guess at the structure, which DFT may not use (28 atoms): 11 s on 4 vCPUs (Intel Xeon).", "The learned potential PET-OMat, screening and relaxations of candidate slabs, 5 runs: from 13 s (at most 96 atoms) to 27 min (at most 200 atoms, 8 faces) on 16 vCPUs (AMD EPYC), summing to 43 min.", "r²SCAN+U relaxation in a fixed cell, 8 runs (spin-polarised, cell with vacuum): from 58 s (84 atoms, 4 k-points, 5 steps) to 7.3 min (168 atoms, 6 k-points, 7 steps) on 16 vCPUs, summing to 30 min.", "r²SCAN+U single point, 14 runs (spin-polarised): from 16 s (28 atoms, 48 k-points) to 3.2 min (168 atoms, 6 k-points, cell with vacuum) on 16 vCPUs (AMD EPYC), summing to 17 min.", "r²SCAN+U single point (28 atoms, 36 k-points, spin-polarised): 27 s on 4 vCPUs (AMD EPYC).", "r²SCAN+U single point with band energies, 4 runs (spin-polarised, cell with vacuum): from 2.1 min (84 atoms, 9 k-points, bands at 20 k-points) to 7.8 min (168 atoms, 6 k-points, bands at 17 k-points) on 16 vCPUs (AMD EPYC), summing to 19 min.", "r²SCAN+U single point with band energies (28 atoms, 3×3×3 k-mesh, bands at 1 k-point, spin-polarised): 23 s on 4 vCPUs (AMD EPYC).", "HSE06 single point with band energies (28 atoms, 3×3×3 k-mesh, bands at 2 k-points, spin-polarised): 67 s on 16 vCPUs (AMD EPYC).", "HSE06 single point, 4 runs (spin-polarised, cell with vacuum): from 1.8 min (56 atoms, 4 k-points) to 5.1 min (84 atoms, 4 k-points) on 16 vCPUs (AMD EPYC), summing to 16 min.", "Together these used 34 vCPU-hours.", "These runs were for 4 cuts of its faces together."]}}